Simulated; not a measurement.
{"step": "MoI4* + Si* → MoI3* + SiI*", "face": "Mo₃Si(110)", "about": "Part of a network of reactions for the thermal atomic layer deposition of Mo3Si on itself. The slab was cut from the crystal at rev-vdW-DF2's lattice (a = 4.891 Å), and is 6.7 Å thick, with its lowest 44% of atoms held and Si outermost. In rev-vdW-DF2 it had the lowest surface energy of 15 endings of 5 low-index faces that aren't polar, each in its smallest cell, at chemical potentials midway between those of the film's equilibria with its two neighbouring solids. In rev-vdW-DF2's tests of this slab with Cl, CO and an adatom, a finer k-mesh than the energies' moved an energy of adsorption by up to 0.008 eV (0.5%), a wider cell (where the site was the same) by 0.005 eV (0.3%), and more held layers by 0.05 eV (3.1%), where the percentages are of those energies' mean size.", "method": "Plane-wave PAW DFT in our DFT code. rev-vdW-DF2 made the structures and vibrations, from starts that learned potentials proposed, and r²SCAN+rVV10, optB88-vdW and RPBE are single points on those structures. optB88-vdW is close kin to rev-vdW-DF2, so their agreement shows little, and RPBE has no dispersion, so it binds large fragments too weakly. A star marks what is adsorbed. Each fragment is alone in its cell on a clean face, where a film that grows is crowded and rough. Energies are electronic, with no zero-point energy unless they say so. The slab is Mo48Si24, with its lowest 32 atoms held, in a cell of 1.35 nm² by 22.5 Å, with a dipole correction. Its k-mesh is 2×2 shifted for structures and 3×3 shifted for energies, which are extrapolated from a Gaussian smearing of 0.2 eV. Each energy had a search for lower electronic states. rev-vdW-DF2's also tested for a magnet, and the other methods have spin only where it found one. Wavenumbers are with the slab held still, so by the reduced mass the stretch of a bond to one of its atoms is too low, by up to about half where that atom is much the lighter. Reactants and products are each at their lowest found, and apart, from runs that aren't among those timed here. For a metal complex that any cycle doses, a whole silane, H2, O2, O3 and N2O, that is only among the forms in which it lands from the gas. Atoms count as bonded within 1.22 times the sum of their covalent radii plus 0.1 Å, and hollows of different stacking aren't told apart.", "search": "The learned potential PET-MAD began 18 scans and 40 guesses with the bonds half made, and refined the lowest, which it also tried at 24 other places. Another learned potential climbed from 32 copies of the lowest tops. DFT tried 1 of the lowest paths, and a lower one may exist. Moves between sites and conformers are taken to be faster than the step. One calculator jumped between all these structures, which is the likely cause of any warning on its trajectory's energy.", "known_errors": ["Against 15 barriers of small molecules on Ru, Rh, Ir and NiAl, derived from measurements (three are those of functionals that match molecular beams, one of them RPBE), the mean absolute error was 0.41 eV (46% of the mean size) in rev-vdW-DF2, 0.50 (55%) in r²SCAN+rVV10, 0.35 (39%) in optB88-vdW and 0.16 (18%) in RPBE. On average rev-vdW-DF2 put the 7 from the gas 0.56 eV (77%) too low, the 5 splittings on the surface 0.29 eV (31%) too low and the 3 recombinations 0.28 eV (22%) too high. In rev-vdW-DF2, 29 differences between them of over 0.2 eV (0.87 on average) were 58% off, and 86% had the right sign. So rev-vdW-DF2 missed our pass mark (0.2 eV and 25%, with differences under 50% off and 85% right in sign). RPBE met it. Trends between faces are barely tested. No measured case had a halogen, a precursor or a large ligand, or was on Mo or a silicide.", "In all 26 whole reactions that were checked against tabulated enthalpies (of metal halides, carbonyls and RuO₄), all four methods put the way from the gaseous precursor to the film too far uphill, by a mean 1.6 to 1.9 eV a molecule (47% to 57% of the mean size). Their spread doesn't show this error, and how it's shared among the steps is unknown.", "A random 162 steps were searched again on PET-MAD alone, about three times as hard and from another seed. In rev-vdW-DF2 its top was over 0.1 eV lower (about 14% of a typical barrier) in 24, and that much higher in 11. Only 10 of the lower ones were converged saddles that lead to the products, and those were at most 0.5 eV lower.", "As a test of the program alone, VASP made r²SCAN+rVV10 single points on the same structures for 1099 steps of smaller fragments without spin. Its barriers differed from our DFT code's by a mean 0.004 eV (0.6% of their mean size), and by at most 0.03."], "outcome": "On the lowest proposed path DFT couldn't converge this step's saddle, so the barrier is only an estimate, which may be too high or too low. The top is no stationary point: DFT relaxed it with its reacting coordinates held where PET-MAD's path was highest, and with springs on any other bond within the adsorbate that was about to part. ", "reaction_energy_eV": {"rev-vdW-DF2": -0.47, "r²SCAN+rVV10": -0.52, "optB88-vdW": -0.47, "RPBE": -0.67, "range": "0.20 eV, 38% of their mean size (0.05 eV without RPBE)", "signs": "agree"}, "in_rev-vdW-DF2": {"apart": {"MoI4*": "Mo to 1 Mo and 1 Si; I to 1 Si (×2); I to 1 Mo (×2)", "Si*": "Si to 3 Mo and 1 Si", "MoI3*": "Mo to 3 Mo and 2 Si; I to 1 Mo and 1 Si; I to 1 Mo (×2)", "SiI*": "Si to 2 Mo and 2 Si"}, "at_the_top": {"bonds_to_the_slab_Å": {"Mo1–Mo(s)": [2.4, 3.36, 3.38], "Mo1–Si(s)": [2.48], "I2–Si(s)": [2.9], "I3–Mo(s)": [2.94], "I4–Mo(s)": [2.91], "I5–Si(s)": [2.88], "Si6–Si(s)": [2.41, 2.73], "Si6–Mo(s)": [2.52, 2.77, 3.01]}, "own_bonds_Å": {"Mo1–I3": 2.73, "Mo1–I4": 2.82, "Mo1–I5": 2.79, "I2–Si6": 2.78}, "bader_charge_e": -0.7, "bader_charges_e": {"Mo1": 0.61, "I2": -0.36, "I3": -0.34, "I4": -0.33, "I5": -0.35, "Si6": 0.07}, "work_function_eV": {"clean": 4.7, "with_it": 4.92}, "d_band_centre_of_the_bonded_atoms_when_clean_eV": -0.32, "largest_move_of_a_slab_atom_Å": 0.14, "wavenumbers_cm-1": "20i 30 38 40 49 52 70 73 78 86 97 117 155 163 197 203 226 284", "structure_Å": "Mo1 0.00 0.00 1.61; I2 3.66 0.95 2.66; I3 1.15 -2.32 2.48; I4 -2.72 -0.06 2.35; I5 -0.10 2.52 2.80; Si6 5.48 -0.31 0.98; Mo(s) 1.39 -2.29 -0.45; Mo(s) -2.56 0.51 -0.50; Mo(s) 0.56 0.72 -0.61; Si(s) -1.04 -1.53 -0.03; Si(s) 2.93 -0.07 0.05; Si(s) -1.04 2.67 0.07; Mo(s) 4.97 0.63 -1.57; Mo(s) 6.97 -0.81 -1.58; Mo(s) 4.56 -2.08 -0.56; Si(s) 7.00 1.34 0.10"}}, "run_times": ["a search for a fragment's poses with the learned potential PET-MAD (77 atoms): 447 s on 16 vCPUs (AMD EPYC).", "a search for a step's saddles with the learned potential PET-MAD (78 atoms): 1,303 s on 16 vCPUs (AMD EPYC).", "rev-vdW-DF2 search for a saddle and its ends in our DFT code, with the learned potential PET-MAD choosing the steps, 2 runs (78 atoms): 757 to 2,639 s each on 16 vCPUs (AMD EPYC).", "rev-vdW-DF2 relaxation of a slab in our DFT code (72 atoms): 31 s on 16 vCPUs (AMD EPYC).", "rev-vdW-DF2 single point on a slab in our DFT code, with a search for lower electronic states, 3 runs (72 to 78 atoms): 19 to 340 s each on 16 vCPUs (AMD EPYC).", "r²SCAN+rVV10 single point on a slab in our DFT code, with a search for lower electronic states, 2 runs (72 to 78 atoms): 95 to 209 s each on 16 vCPUs (AMD EPYC).", "optB88-vdW single point on a slab in our DFT code, with a search for lower electronic states, 2 runs (72 to 78 atoms): 30 to 67 s each on 16 vCPUs (AMD EPYC).", "RPBE single point on a slab in our DFT code, with a search for lower electronic states, 2 runs (72 to 78 atoms): 39 to 54 s each on 16 vCPUs (AMD EPYC).", "searches for saddles and their ends with a learned potential, and not DFT (78 atoms): 24 s on one shared H100.", "rev-vdW-DF2 force constants of an adsorbate by finite differences in our DFT code (78 atoms): 730 s on 16 vCPUs (AMD EPYC)."]}